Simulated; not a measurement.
{"formula": "C12H17BO4S", "space_group": "P-1", "property": "Bader charges", "method": {"name": "r²SCAN+rVV10, with Bader's analysis of the density", "program": "our DFT code", "known_error": "In our tests on over 100 crystals, our DFT code's and VASP's mean charges of an element differed by 0.01 e in the median, and by about 0.3 e at most, in perchlorates, where our DFT code's match a calculation with all the electrons."}, "notes": ["Sites are numbered by element in the order of the structure's list, and are given only where an element's atoms differ by 0.05 e or more.", "A Bader charge is not an oxidation state: in a salt it's usually smaller, and in an alloy it also counts how the atoms share the space.", "Our own script averages the atoms' charges, and gives any maximum of the density on a bond between two like atoms of a non-metal or metalloid to those atoms.", "The remaining notes are on the crystal's structure and ground state.", "In a crystal of molecules, the gap in r²SCAN+rVV10 was typically 35 to 45% narrower than by G₀W₀ in our tests."], "values": {"mean_charges_e": {"C": 0.15, "H": 0.04, "B": 2.29, "O": -1.25, "S": 0.27}, "charges_of_unlike_sites_e": {"C1": -0.26, "C2": 0.57, "C3": 0.55, "C4": -0.83, "C5": 0.46, "C6": 0.43, "C7": -0.02, "C8": -0.02, "C9": -0.03, "C10": -0.01, "C11": 0.46, "C12": 0.47, "H1": 0.11, "H2": 0.05, "H3": 0.11, "H4": 0.03, "H5": 0.01, "H6": 0.02, "H7": 0.02, "H8": 0.04, "H9": 0.05, "H10": 0.06, "H11": 0.02, "H12": 0.0, "H13": 0.02, "H14": 0.05, "H15": 0.01, "H16": 0.04, "H17": 0.01, "O1": -1.14, "O2": -1.15, "O3": -1.34, "O4": -1.35}, "mean_basin_volumes_Å3": {"C": 8.9, "H": 6.7, "B": 2.2, "O": 14.9, "S": 26.8}}, "structure": {"cell": {"a": 7.692, "b": 9.117, "c": 9.901, "alpha": 85.2, "beta": 67.54, "gamma": 80.24}, "sites": [["C", "2i", 0.0088, 0.4251, 0.3157], ["C", "2i", 0.0227, 0.2042, 0.2076], ["C", "2i", 0.0529, 0.6418, 0.773], ["C", "2i", 0.1445, 0.1548, 0.2797], ["C", "2i", 0.1693, 0.6529, 0.9554], ["C", "2i", 0.1785, 0.815, 0.9138], ["C", "2i", 0.2887, 0.1731, 0.7122], ["C", "2i", 0.38, 0.6184, 0.2669], ["C", "2i", 0.4034, 0.7893, 0.4885], ["C", "2i", 0.4254, 0.2242, 0.9344], ["C", "2i", 0.433, 0.7724, 0.2223], ["C", "2i", 0.4977, 0.842, 0.3313], ["H", "2i", 0.0269, 0.4601, 0.6518], ["H", "2i", 0.04, 0.6391, 0.0506], ["H", "2i", 0.1725, 0.8764, 1.0057], ["H", "2i", 0.22, 0.1211, 0.8184], ["H", "2i", 0.2289, 0.2909, 0.7169], ["H", "2i", 0.2492, 0.8026, 0.5206], ["H", "2i", 0.2616, 0.6195, 0.3721], ["H", "2i", 0.2561, 0.1215, 0.6309], ["H", "2i", 0.2933, 0.6022, 0.9794], ["H", "2i", 0.3086, 0.8286, 0.8192], ["H", "2i", 0.297, 0.3039, 0.9487], ["H", "2i", 0.3376, 0.5765, 0.1859], ["H", "2i", 0.3842, 0.1138, 0.9664], ["H", "2i", 0.4366, 0.8559, 0.5595], ["H", "2i", 0.4557, 0.6725, 0.5039], ["H", "2i", 0.5015, 0.5415, 0.2743], ["H", "2i", 0.4886, 0.2532, 1.0084], ["B", "2i", 0.2741, 0.007, 0.2774], ["O", "2i", 0.0161, 0.8819, 0.8792], ["O", "2i", 0.1733, 0.5701, 0.8363], ["O", "2i", 0.2621, 0.875, 0.2275], ["O", "2i", 0.4215, 0.9992, 0.325], ["S", "2i", 0.1609, 0.3011, 0.3725]], "relaxed_in": "r²SCAN+rVV10", "starting_structure": "a measured one from the Crystallography Open Database"}, "ground_state": {"method": "r²SCAN+rVV10", "program": "our DFT code", "energy_above_hull_meV_per_atom": 194, "magnetic_order": "none"}, "notes_on_the_results": {"notes": ["The basins leave out 2% of the cell, where the density is under 0.001 electrons per bohr³."]}, "run_times": {"this_property": ["Our DFT code, r²SCAN+rVV10 single point with Bader charges (70 atoms, 75 k-points): 73 s on 16 vCPUs (Intel Xeon)."]}}